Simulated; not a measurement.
{"formula": "Sr2AgP", "space_group": "R-3m", "property": "band gap under pressure", "method": {"name": "r²SCAN+rVV10, from cells of slightly less and more volume with the shape and atoms relaxed, at 0 K", "program": "dft", "known_error": "In our tests of r²SCAN on nine mostly stiff crystals without moments, the gap's dE/d ln V was on average 1.0 eV from the measured one and its dE/dP 7 meV per GPa, though a soft crystal's error per GPa can be many times that."}, "caution": "The crystal's structure or ground state is in some doubt; see the notes after the results.", "structure": {"cell": {"a": 4.49, "c": 22.198}, "sites": [["Sr", "6c", 0, 0, 0.2356], ["Ag", "3a", 0, 0, 0], ["P", "3b", 0, 0, 0.5]], "relaxed_in": "r²SCAN+rVV10", "starting_structure": "a calculated one from the Alexandria database"}, "values": {"gap_slope_with_pressure_meV_per_GPa": -60.1, "gap_slope_with_log_volume_eV": 1.73, "least_direct_gap_slope_with_log_volume_eV": 1.49, "hydrostatic_bulk_modulus_GPa": 28.8}, "ground_state": {"method": "r²SCAN+rVV10", "program": "dft", "energy_above_hull_meV_per_atom": 147, "band_gap_eV": 0.72, "magnetic_order": "none"}, "notes_on_the_results": {"notes": ["With 2% less and more volume (steps of 0.02 in ln V), and the shape and atoms relaxed, the pressure changes by +0.60 and −0.55 GPa, which is a bulk modulus of 28.8 GPa. Each 1% of volume changes a by 0.22% and c by 0.57%.", "The r²SCAN+rVV10 gap changes by −36 meV when squeezed and by +33 meV when stretched, so dE/d ln V is 1.73 eV and dE/dP is −60.1 meV per GPa.", "The least direct gap changes by −28 meV when squeezed and by +31 meV when stretched, so its dE/d ln V is 1.49 eV and its dE/dP is −51.6 meV per GPa.", "The remaining notes are on the crystal's structure and ground state.", "At its size, the gap in r²SCAN+rVV10 is typically 20 to 40% too narrow, by our tests, and can be under half the real one."]}, "run_times": {"this_property": ["r²SCAN+rVV10 relaxation in a fixed cell, 5 runs (4 atoms, 338 k-points): from 9 s (1 step) to 16 s (3 steps) on 4 vCPUs, summing to 58 s.", "r²SCAN+rVV10 single point with band energies, 3 runs (4 atoms, 196 k-points): from 7 s (bands at 41 k-points) to 8 s (bands at 40 k-points) on 4 vCPUs, summing to 23 s.", "Together these used 5.4 vCPU-minutes."]}}